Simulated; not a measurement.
{"formula": "Cs3KCo2Br8", "space_group": "P-3m1", "property": "altermagnetism and spin splitting", "method": {"name": "r²SCAN+U+rVV10 (U = 2.3 eV on Co)", "program": "dft", "known_error": "Its classing of a given order agreed with a second analysis for all 137 antiferromagnets in our tests, so it is as sure as the calculated order and structure."}, "notes": ["These values belong to the calculated collinear order, which may well not be the real one, and another order would have others.", "The remaining notes are on the crystal's structure and ground state.", "In our tests on five chlorides and bromides, the gap in r²SCAN with a U was up to 1.5 eV too narrow.", "r²SCAN+U+rVV10 can choose the wrong magnetic order, or give one to a crystal that really has none."], "values": {"is_altermagnet": false, "largest_spin_moment_within_a_sphere_μB": 2.59}, "structure": {"cell": {"a": 7.79, "c": 10.057}, "sites": [["Cs", "1a", 0, 0, 0], ["Cs", "2d", "1/3", "2/3", 0.378], ["K", "1b", 0, 0, 0.5], ["Co", "2d", "1/3", "2/3", 0.8013], ["Br", "2d", "1/3", "2/3", 0.0361], ["Br", "6i", 0.1703, 0.8297, 0.7021]], "relaxed_in": "r²SCAN+U+rVV10 (U = 2.3 eV on Co)", "starting_structure": "a calculated one from the Alexandria database"}, "ground_state": {"method": "r²SCAN+U+rVV10", "program": "dft", "energy_above_hull_meV_per_atom": 44, "magnetic_order": "antiferromagnetic"}, "notes_on_the_results": {"notes": ["In the calculated order, spins are opposed in 1/3 of the Co–Co pairs at 6.02 Å and in 1/3 at 7.55 Å. The real crystal's pattern can be another.", "It isn't an altermagnet, since a translation takes one spin's atoms to the other's, which makes the two spins' bands the same at every k-point. None of the orders that were searched is one."]}}